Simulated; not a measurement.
{"formula": "Bi2MgPdO6", "space_group": "P2_1/c", "property": "electronic permittivity and Born charges", "method": {"name": "HSE06 perturbation theory, with the ions held, on the structure from r²SCAN", "program": "dft", "known_error": "In our tests of HSE06 on 19 crystals without moments, the electronic permittivity was typically 2% from the measured one, and at worst 35% too low."}, "notes": ["The indices and the reflectance, at normal incidence, hold well below the gap and above the vibrations, and the polarisability is by Clausius and Mossotti's relation. A single permittivity is a mean over directions, and the single index and the reflectance follow from the mean electronic permittivity. The principal indices are listed lowest first, and the birefringence is their spread.", "Tensors have x along a and y in the plane of a and b, and a Born tensor is that of the atom at its site's listed position, with a row for each direction of the field. An element's sites are numbered in the structure's order.", "The structure's stability wasn't tested in HSE06.", "The values leave out spin–orbit coupling.", "The remaining notes are on the crystal's structure and ground state.", "In our tests on compounds of Rh, Ir, Pd, Pt or Au with oxygen or a halogen, the gap in r²SCAN was typically 30 to 50% narrower than HSE06's, which may itself be too wide."], "caution": "Some of these results are doubtful; see the notes after them.", "structure": {"cell": {"a": 5.467, "b": 5.778, "c": 9.489, "beta": 124.11}, "sites": [["Bi", "4e", 0.2367, 0.0657, 0.7298], ["Mg", "2a", 0, 0, 0], ["Pd", "2d", 0.5, 0, 0.5], ["O", "4e", 0.1633, 0.0389, 0.2562], ["O", "4e", 0.2103, 0.6817, 0.0243], ["O", "4e", 0.3505, 0.223, 0.0604]], "relaxed_in": "r²SCAN", "starting_structure": "a calculated one from the Alexandria database"}, "values": {"electronic_permittivity": 6.64, "refractive_index": 2.58, "principal_refractive_indices": [2.46, 2.525, 2.737], "birefringence": 0.277, "reflectance_below_the_gap": 0.194, "electronic_polarisability_Å3_per_formula_unit": 19.3, "electronic_permittivity_tensor": [[7.48, 0, -0.11], [0, 6.05, 0], [-0.11, 0, 6.39]], "born_charges_e": [{"site": "Bi", "mean": 4.89, "tensor": [[5.33, -0.4, -0.42], [-0.2, 4.6, 0.09], [-0.22, 0.46, 4.73]]}, {"site": "Mg", "mean": 2.67, "tensor": [[2.43, -0.36, 0.47], [0.38, 2.97, 0.34], [-0.38, 0.17, 2.62]]}, {"site": "Pd", "mean": 2.74, "tensor": [[3.38, -0.33, 0.25], [-0.98, 2.12, -0.62], [-0.28, 0.23, 2.73]]}, {"site": "O1", "mean": -2.5, "tensor": [[-2.67, -0.69, -0.49], [-0.82, -2.33, 0.54], [-0.03, 0.59, -2.49]]}, {"site": "O2", "mean": -2.55, "tensor": [[-2.86, 0.24, -0.15], [-0.1, -1.99, 0.12], [-0.13, 0.08, -2.78]]}, {"site": "O3", "mean": -2.55, "tensor": [[-2.71, 0.09, 0.7], [-0.1, -2.82, 0.16], [0.71, 0.43, -2.12]]}]}, "ground_state": {"method": "r²SCAN", "program": "dft", "energy_above_hull_meV_per_atom": 23, "magnetic_order": "none"}, "notes_on_the_results": {"notes": ["Where the gap without exact exchange is narrow or closed, as it is here, HSE06's electronic permittivity can be far off. In our test on PbS, as HSE06 relaxed it, it was 24% too low."]}, "run_times": {"this_property": ["HSE06 single point (20 atoms, 36 k-points): 16 s on 16 vCPUs (AMD EPYC).", "HSE06 DFPT permittivity and Born charges with their ground state (20 atoms, 36 k-points, further k-points of its own for the field's response): 2.9 min on 32 vCPUs (Intel Xeon).", "Together these used 95 vCPU-minutes."]}}